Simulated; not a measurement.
{"formula": "C8H15AlN4O8P2", "space_group": "P-1", "property": "Bader charges", "method": {"name": "r²SCAN+rVV10, with Bader's analysis of the density", "program": "our DFT code", "known_error": "In our tests on over 100 crystals, our DFT code's and VASP's mean charges of an element differed by 0.01 e in the median, and by about 0.3 e at most, in perchlorates, where our DFT code's match a calculation with all the electrons."}, "notes": ["Sites are numbered by element in the order of the structure's list, and are given only where an element's atoms differ by 0.05 e or more.", "A Bader charge is not an oxidation state: in a salt it's usually smaller, and in an alloy it also counts how the atoms share the space.", "Our own script averages the atoms' charges, and gives any maximum of the density on a bond between two like atoms of a non-metal or metalloid to those atoms.", "The remaining notes are on the crystal's structure and ground state.", "The gap in r²SCAN+rVV10 is typically 20 to 30% too narrow, by our tests."], "structure": {"cell": {"a": 8.422, "b": 9.465, "c": 9.988, "alpha": 109.28, "beta": 90.65, "gamma": 105.17}, "sites": [["Al", "2i", 0.2407, 0.4901, 0.4548], ["C", "2i", 0.0548, 0.9111, 0.7754], ["C", "2i", 0.1488, 0.8938, 0.8774], ["C", "2i", 0.1722, 0.1454, 0.933], ["C", "2i", 0.2174, 0.3152, 0.0085], ["C", "2i", 0.3193, 0.1327, 0.5659], ["C", "2i", 0.3289, 0.9936, 0.5712], ["C", "2i", 0.3871, 0.7399, 0.117], ["C", "2i", 0.5082, 0.8199, 0.2452], ["P", "2i", 0.0067, 0.3913, 0.6735], ["P", "2i", 0.4983, 0.3249, 0.2961], ["O", "2i", 0.0442, 0.7656, 0.3117], ["O", "2i", 0.0955, 0.3881, 0.5378], ["O", "2i", 0.1252, 0.5194, 0.8047], ["O", "2i", 0.1444, 0.5468, 0.3345], ["O", "2i", 0.3371, 0.3534, 0.3587], ["O", "2i", 0.3781, 0.6554, 0.5769], ["O", "2i", 0.4279, 0.5516, 0.7707], ["O", "2i", 0.4616, 0.1587, 0.1938], ["N", "2i", 0.0714, 0.068, 0.8123], ["N", "2i", 0.2204, 0.0409, 0.9743], ["N", "2i", 0.4216, 0.2469, 0.6808], ["N", "2i", 0.4358, 0.0261, 0.6892], ["H", "2i", 0.0179, 0.173, 0.3207], ["H", "2i", 0.0215, 0.1256, 0.7563], ["H", "2i", 0.1532, 0.3434, 0.1042], ["H", "2i", 0.1705, 0.7901, 0.8869], ["H", "2i", 0.1825, 0.3727, 0.9395], ["H", "2i", 0.249, 0.5328, 0.7933], ["H", "2i", 0.2501, 0.161, 0.4921], ["H", "2i", 0.2626, 0.7424, 0.1459], ["H", "2i", 0.2688, 0.8767, 0.5013], ["H", "2i", 0.3069, 0.0744, 0.063], ["H", "2i", 0.3498, 0.3607, 0.0436], ["H", "2i", 0.4178, 0.7963, 0.0375], ["H", "2i", 0.3875, 0.6188, 0.0695], ["H", "2i", 0.4354, 0.3662, 0.7107], ["H", "2i", 0.4709, 0.9466, 0.7266]], "relaxed_in": "r²SCAN+rVV10", "starting_structure": "a measured one from the Crystallography Open Database"}, "values": {"mean_charges_e": {"Al": 2.59, "C": 0.48, "P": 3.89, "O": -1.59, "N": -1.37, "H": 0.27}, "charges_of_unlike_sites_e": {"C1": 0.41, "C2": 0.4, "C3": 1.09, "C4": -0.02, "C5": 0.4, "C6": 0.42, "C7": 0.0, "C8": 1.1, "O1": -1.55, "O2": -1.65, "O3": -1.49, "O4": -1.64, "O5": -1.65, "O6": -1.65, "O7": -1.54, "O8": -1.54, "H1": 0.14, "H2": 0.58, "H3": 0.09, "H4": 0.15, "H5": 0.09, "H6": 0.66, "H7": 0.14, "H8": 0.1, "H9": 0.16, "H10": 0.57, "H11": 0.08, "H12": 0.07, "H13": 0.06, "H14": 0.56, "H15": 0.56}, "mean_basin_volumes_Å3": {"Al": 3.5, "C": 9.6, "P": 2.8, "O": 17.7, "N": 13.8, "H": 4.6}}, "ground_state": {"method": "r²SCAN+rVV10", "program": "our DFT code", "energy_above_hull_meV_per_atom": 117, "magnetic_order": "none"}, "notes_on_the_results": {"notes": ["The basins leave out 2% of the cell, where the density is under 0.001 electrons per bohr³."]}, "run_times": {"this_property": ["Our DFT code, r²SCAN+rVV10 single point with Bader charges (76 atoms, 60 k-points): 60 s on 16 vCPUs (AMD EPYC)."]}}